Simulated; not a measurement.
{"material": "amorphous Mg₀.₇Hf₀.₃O₁.₃ on monolayer MoS₂", "family": "amorphous insulators on monolayer channels", "design": {"channel": "MoS2", "host": "Mg", "guest": "Hf", "share": 0.3, "nitrogen": 0}, "what": "one periodic stack of amorphous Mg₀.₇Hf₀.₃O₁.₃ and monolayer MoS₂, with two interfaces", "formula": "Hf17Mg39Mo12H8O77S24", "method": "A stack is periodic, with one perfect trigonal prismatic sheet of 12 formula units between the two faces of a film of the insulator. The film was melted and quenched alone by the learned potential PET-MAD, with every mass set to 25 u, and four hydrogens on each face, which extra anions balance (two H₂O in an oxide). Restraints kept it within 21 Å, the anions apart, and each hydrogen on an anion near its face. That potential, with D3's dispersion, laid the sheet on the film and set the stack's height. Then r²SCAN+rVV10 relaxed its atoms for up to about eight steps at Γ, and r²SCAN at one other k-point lined up the sheet and the film's middle by the potentials at their atoms. The insulator's edges are medians over 6 cells of the glass alone, which PET-MAD quenched and r²SCAN relaxed. They are from PBE0 with 1/ε∞ of exact exchange, in one snapshot of PET-MAD's zero-point and 300 K vibrations. The sheet is cut from the 2H crystal, as r²SCAN+rVV10 relaxes that. Its edges are the free sheet's in HSE06, each moved as spin–orbit coupling moves r²SCAN's. The code is our DFT code, but for the crystal, the spin–orbit shifts and the glass's ε∞, which are VASP's.", "check_against_measurements": {"summary": "This method failed its check, against 20 barriers for holes by photoemission on MoS₂ and WS₂ of one or more layers. A change of insulator was 1.31 eV off (root mean square), where 0.5 was allowed and predicting no change gives 1.28. The values were 1.0 eV off, and the worst, one each of TiO₂ and ZnO, 2.5 eV. Three changes of channel on silica were 0.95 eV off, against 0.57. Six conduction edges by internal photoemission were from 0.4 eV too low to 1.4 eV too high. These figures are from before hydrogen was tethered to the anions in the melt. The channel's gap, which the barrier for electrons subtracts, is unchecked, as are the density, the permittivity and the bonds.", "properties": {}}, "caveats": ["The barriers rest on the dipoles of the film's faces, which the potential and the assumed amount of hydrogen set, and the standard errors leave that out. The potential feels no long-range field, and nothing keeps a film unpolarised. So a stack's barriers are for the film's middle, between faces whose own can differ by 2 eV. An insulator that is grown on a sheet may meet it quite differently, and its screening of the sheet's gap isn't included.", "A stack has a gap if r²SCAN gives it over 0.3 eV at its one k-point. The others are averaged in, and the mean is unsound if they are the majority.", "By our own rule, a cell is partly crystallised if its cations' strongest Bragg peak is over half a perfect crystal's. Glassy ones have 0.15 to 0.4 of it, and some lie between.", "The hybrid's gaps of these glasses can miss those of real films by about 2 eV either way. Silica's is 9.9 eV against a measured 8.9 (Afanas'ev and Stesmans, 2000).", "The quick quench leaves defects in some films, such as molecules of water, or silicon with under four anions."], "this_stack": {"electron_barrier_ev": 2.335, "hole_barrier_ev": 1.573, "r2scan_gap_at_one_k_point_ev": 1.148}, "mean_of_all_stacks": {"electron_barrier_ev": 3.022, "hole_barrier_ev": 0.886, "percent_with_a_gap": 100.0}, "partly_crystallised": false, "strongest_bragg_peak_of_the_cations": 0.327, "closest_pair_across_without_hydrogen": {"atoms": "S–O", "angstrom": 2.77}, "hydrogens_on_no_anion": 0, "oxygens_with_two_or_more_hydrogens": 0, "quench_ps": 14.4, "structure_from_learned_potential": {"lattice_angstrom": [[11.0, 0.0, 0.0], [-5.5, 9.526, 0.0], [0.0, 0.0, 24.715]], "sites_fractional": [["Mo", 0.1811, 0.6677, 0.0646], ["S", 0.8461, 0.3347, 0.0014], ["S", 0.8467, 0.3336, 0.127], ["Mo", 0.3469, 0.0004, 0.0649], ["S", 0.0139, 0.6698, 0.0029], ["S", 0.0149, 0.6683, 0.128], ["Mo", 0.1821, 0.1688, 0.0638], ["S", 0.847, 0.833, 0.0016], ["S", 0.8459, 0.8352, 0.1277], ["Mo", 0.3465, 0.5002, 0.0637], ["S", 0.014, 0.1673, 0.0008], ["S", 0.016, 0.1674, 0.1253], ["Mo", 0.5129, 0.8336, 0.064], ["S", 0.1804, 0.5019, 0.0006], ["S", 0.1803, 0.5001, 0.1268], ["Mo", 0.512, 0.333, 0.0648], ["S", 0.1789, 1.0, 0.0032], ["S", 0.1808, 0.0025, 0.1278], ["Mo", 0.6798, 0.6674, 0.0649], ["S", 0.3481, 0.3344, 0.001], ["S", 0.3464, 0.335, 0.1272], ["Mo", 0.8464, 0.0004, 0.0638], ["S", 0.514, 0.6671, 0.0012], ["S", 0.512, 0.6671, 0.1271], ["Mo", 0.6788, 0.167, 0.0643], ["S", 0.3465, 0.8341, 0.0016], ["S", 0.3476, 0.8338, 0.1276], ["Mo", 0.8479, 0.5014, 0.0654], ["S", 0.5121, 0.1672, 0.0015], ["S", 0.5133, 0.1677, 0.1277], ["Mo", 0.0131, 0.8346, 0.0656], ["S", 0.6814, 0.4999, 0.0034], ["S", 0.6793, 0.5004, 0.1279], ["Mo", 0.0144, 0.3346, 0.0635], ["S", 0.6792, 0.0006, 0.001], ["S", 0.6795, 0.0005, 0.1268], ["O", 0.8449, 0.8846, 0.4035], ["Hf", 0.1513, 0.0552, 0.5535], ["O", 0.7342, 0.0007, 0.6464], ["O", 0.7608, 0.4748, 0.8047], ["O", 0.1932, 0.5943, 0.6531], ["Mg", 0.3987, 0.0776, 0.8355], ["O", 0.1747, 0.2457, 0.5239], ["O", 0.5749, 0.8839, 0.7514], ["Mg", 0.7247, 0.336, 0.7364], ["O", 0.3517, 0.5054, 0.4965], ["Mg", 0.8609, 0.6555, 0.7582], ["O", 0.6027, 0.185, 0.257], ["O", 0.8052, 0.5259, 0.6922], ["Mg", 0.9131, 0.4223, 0.823], ["O", 0.6556, 0.847, 0.5455], ["Mg", 0.2575, 0.8788, 0.5059], ["Mg", 0.2513, 0.2458, 0.3389], ["Mg", 0.1423, 0.7844, 0.8515], ["O", 0.7837, 0.2317, 0.7894], ["O", 0.4682, 0.0138, 0.4819], ["O", 0.1482, 0.6825, 0.481], ["O", 0.0559, 0.3469, 0.8226], ["O", 0.6767, 0.6354, 0.4551], ["O", 0.5267, 0.6489, 0.3486], ["Mg", 0.8474, 0.6865, 0.4052], ["O", 0.7356, 0.0282, 0.4459], ["O", 0.9573, 0.7581, 0.8327], ["O", 0.2479, 0.9711, 0.8841], ["O", 0.4978, 0.7, 0.662], ["O", 0.2303, 0.0393, 0.4838], ["Mg", 0.9692, 0.0787, 0.2692], ["Mg", 0.4144, 0.262, 0.7329], ["Hf", 0.3759, 0.379, 0.5498], ["Mg", 0.1993, 0.2144, 0.6567], ["O", 0.88, 0.1705, 0.5606], ["Mg", 0.6173, 0.4623, 0.6616], ["O", 0.772, 0.6545, 0.3265], ["O", 0.26, 0.896, 0.7823], ["Mg", 0.0713, 0.3433, 0.5725], ["O", 0.9505, 0.9429, 0.5214], ["Hf", 0.7768, 0.3423, 0.3892], ["O", 0.4038, 0.4939, 0.8409], ["O", 0.9382, 0.2781, 0.4153], ["Mg", 0.7584, 0.1699, 0.2781], ["O", 0.7006, 0.6865, 0.7798], ["O", 0.7913, 0.9499, 0.8562], ["O", 0.3642, 0.9249, 0.6693], ["Mg", 0.7045, 0.8307, 0.4661], ["Mg", 0.5376, 0.9017, 0.6738], ["Hf", 0.9804, 0.5166, 0.6691], ["Mg", 0.7249, 0.8054, 0.3349], ["Mg", 0.8518, 0.2083, 0.4865], ["O", 0.5826, 0.1189, 0.5843], ["Hf", 0.8413, 0.9782, 0.5805], ["Hf", 0.5662, 0.4798, 0.8121], ["O", 0.1947, 0.5195, 0.3951], ["Mg", 0.8376, 0.6016, 0.8768], ["O", 0.6443, 0.5425, 0.8887], ["Mg", 0.1195, 0.6737, 0.3977], ["O", 0.8951, 0.1738, 0.2267], ["O", 0.9803, 0.8663, 0.7339], ["O", 0.3298, 0.1948, 0.597], ["Mg", 0.0699, 0.4106, 0.3246], ["O", 0.8637, 0.6096, 0.5426], ["Hf", 0.1617, 0.3555, 0.4434], ["Hf", 0.4875, 0.1907, 0.313], ["O", 0.9754, 0.5441, 0.8858], ["O", 0.0589, 0.8243, 0.4045], ["Mg", 0.3531, 0.2048, 0.4366], ["Hf", 0.9766, 0.2698, 0.7471], ["Hf", 0.3097, 0.5243, 0.6805], ["O", 0.6193, 0.3701, 0.3662], ["Mg", 0.9494, 0.7517, 0.599], ["Mg", 0.0395, 0.9595, 0.4448], ["O", 0.8835, 0.0554, 0.7567], ["O", 0.8109, 0.8014, 0.6276], ["O", 0.2201, 0.5637, 0.2828], ["Mg", 0.2409, 0.7772, 0.6162], ["O", 0.0775, 0.1448, 0.4249], ["O", 0.0303, 0.0656, 0.6251], ["Mg", 0.8903, 0.881, 0.8054], ["O", 0.9057, 0.5392, 0.4233], ["O", 0.3032, 0.1017, 0.3671], ["Hf", 0.6979, 0.0271, 0.8056], ["Mg", 0.6737, 0.5203, 0.5136], ["O", 0.8688, 0.3451, 0.322], ["Mg", 0.4412, 0.1181, 0.6365], ["Mg", 0.3491, 0.6576, 0.3429], ["Hf", 0.247, 0.5192, 0.8214], ["O", 0.153, 0.8796, 0.5749], ["Mg", 0.5568, 0.6945, 0.7393], ["O", 0.5677, 0.5121, 0.5884], ["O", 0.3286, 0.9984, 0.2773], ["Hf", 0.8987, 0.0909, 0.3831], ["O", 0.3378, 0.3669, 0.4067], ["O", 0.065, 0.2268, 0.3256], ["Mg", 0.5717, 0.2048, 0.5157], ["O", 0.0286, 0.9534, 0.2949], ["O", 0.6124, 0.1308, 0.3715], ["O", 0.2596, 0.6887, 0.8489], ["Mg", 0.7698, 0.1964, 0.6185], ["Mg", 0.3902, 0.8233, 0.7932], ["O", 0.4989, 0.7681, 0.4488], ["Mg", 0.3198, 0.6646, 0.4937], ["O", 0.5241, 0.9996, 0.8361], ["Hf", 0.5193, 0.9503, 0.4153], ["O", 0.3459, 0.6252, 0.7547], ["O", 0.9541, 0.4417, 0.5921], ["O", 0.4923, 0.3258, 0.5001], ["Hf", 0.1518, 0.8977, 0.329], ["O", 0.2575, 0.3958, 0.6141], ["O", 0.0854, 0.7, 0.3184], ["O", 0.4835, 0.4688, 0.7214], ["O", 0.4206, 0.324, 0.2929], ["O", 0.3442, 0.8253, 0.3763], ["O", 0.5618, 0.2688, 0.6868], ["O", 0.8622, 0.2932, 0.6854], ["O", 0.1649, 0.3268, 0.7141], ["O", 0.257, 0.1067, 0.7012], ["O", 0.7603, 0.323, 0.4849], ["O", 0.0149, 0.4891, 0.75], ["O", 0.0638, 0.7338, 0.6619], ["O", 0.3538, 0.7913, 0.5549], ["Mg", 0.4836, 0.5742, 0.427], ["Hf", 0.1769, 0.9048, 0.7138], ["O", 0.4684, 0.2674, 0.806], ["O", 0.7826, 0.0035, 0.3145], ["Mg", 0.5391, 0.9394, 0.5434], ["O", 0.0607, 0.4071, 0.5018], ["Mg", 0.614, 0.7052, 0.6023], ["Mg", 0.5662, 0.4956, 0.3264], ["Hf", 0.9572, 0.52, 0.5039], ["Mg", 0.886, 0.9472, 0.6893], ["H", 0.8512, 0.6601, 0.3071], ["H", 0.176, 0.6219, 0.2792], ["H", 0.36, 0.9705, 0.246], ["H", 0.9501, 0.2566, 0.2056], ["H", 0.7656, 0.9212, 0.8932], ["H", 0.5893, 0.5588, 0.9147], ["H", 0.0138, 0.5249, 0.9173], ["H", 0.2386, 0.9944, 0.9207]]}, "structure_after_r2scan": {"lattice_angstrom": [[11.0, 0.0, 0.0], [-5.5, 9.526, 0.0], [0.0, 0.0, 24.715]], "sites_fractional": [["Mo", 0.2637, 0.7268, 0.0711], ["S", 0.9313, 0.3934, 0.009], ["S", 0.9297, 0.393, 0.1344], ["Mo", 0.4315, 0.0609, 0.0713], ["S", 0.0972, 0.7275, 0.0082], ["S", 0.098, 0.7273, 0.1351], ["Mo", 0.2646, 0.2275, 0.0712], ["S", 0.9313, 0.894, 0.008], ["S", 0.9297, 0.8941, 0.1348], ["Mo", 0.4302, 0.5598, 0.0707], ["S", 0.0974, 0.2271, 0.008], ["S", 0.0983, 0.2261, 0.134], ["Mo", 0.5959, 0.8927, 0.0698], ["S", 0.2631, 0.5599, 0.0078], ["S", 0.2649, 0.5605, 0.1345], ["Mo", 0.5976, 0.3934, 0.0706], ["S", 0.2639, 0.0606, 0.0092], ["S", 0.265, 0.0611, 0.1349], ["Mo", 0.7642, 0.7273, 0.071], ["S", 0.4303, 0.393, 0.0077], ["S", 0.4316, 0.3942, 0.1343], ["Mo", 0.9298, 0.0602, 0.071], ["S", 0.5974, 0.726, 0.0071], ["S", 0.5966, 0.7269, 0.1337], ["Mo", 0.7623, 0.2259, 0.0711], ["S", 0.4289, 0.8935, 0.0074], ["S", 0.4312, 0.8937, 0.1342], ["Mo", 0.9315, 0.5611, 0.0717], ["S", 0.5969, 0.2267, 0.0074], ["S", 0.5972, 0.2277, 0.1345], ["Mo", 0.0972, 0.8937, 0.0719], ["S", 0.7664, 0.5614, 0.0081], ["S", 0.7636, 0.5603, 0.1344], ["Mo", 0.098, 0.3935, 0.0716], ["S", 0.7636, 0.0603, 0.0072], ["S", 0.76, 0.0571, 0.1333], ["O", 0.8193, 0.8664, 0.3999], ["Hf", 0.1281, 0.0418, 0.5514], ["O", 0.706, 0.9818, 0.6446], ["O", 0.735, 0.4584, 0.8032], ["O", 0.1729, 0.5851, 0.6548], ["Mg", 0.3736, 0.0594, 0.8342], ["O", 0.1516, 0.2315, 0.5219], ["O", 0.5495, 0.8664, 0.7499], ["Mg", 0.7035, 0.3225, 0.7336], ["O", 0.3298, 0.49, 0.4929], ["Mg", 0.8362, 0.6391, 0.7569], ["O", 0.5934, 0.1698, 0.2519], ["O", 0.7821, 0.5111, 0.6902], ["Mg", 0.8869, 0.4042, 0.822], ["O", 0.6308, 0.8301, 0.5431], ["Mg", 0.2331, 0.8637, 0.5036], ["Mg", 0.2212, 0.2032, 0.3343], ["Mg", 0.1199, 0.7728, 0.8511], ["O", 0.7577, 0.2147, 0.7864], ["O", 0.4461, 0.0012, 0.4795], ["O", 0.1248, 0.6665, 0.4791], ["O", 0.0309, 0.33, 0.821], ["O", 0.6516, 0.6186, 0.4511], ["O", 0.5002, 0.6311, 0.3454], ["Mg", 0.8257, 0.6722, 0.401], ["O", 0.7115, 0.0112, 0.4439], ["O", 0.9329, 0.7415, 0.8337], ["O", 0.2256, 0.9567, 0.8855], ["O", 0.475, 0.682, 0.6611], ["O", 0.2071, 0.0254, 0.482], ["Mg", 0.9672, 0.0754, 0.27], ["Mg", 0.3916, 0.2447, 0.7314], ["Hf", 0.3532, 0.3648, 0.5474], ["Mg", 0.1752, 0.1999, 0.6549], ["O", 0.8543, 0.1556, 0.5595], ["Mg", 0.5938, 0.4471, 0.66], ["O", 0.7479, 0.641, 0.3217], ["O", 0.2352, 0.8817, 0.7819], ["Mg", 0.049, 0.3273, 0.569], ["O", 0.9264, 0.9269, 0.5197], ["Hf", 0.7616, 0.3296, 0.3861], ["O", 0.38, 0.4791, 0.8415], ["O", 0.9117, 0.2609, 0.4124], ["Mg", 0.7555, 0.166, 0.2735], ["O", 0.6761, 0.6707, 0.7809], ["O", 0.7638, 0.9324, 0.8549], ["O", 0.3394, 0.9095, 0.6684], ["Mg", 0.6783, 0.8134, 0.4632], ["Mg", 0.5104, 0.8813, 0.6724], ["Hf", 0.9592, 0.5041, 0.6671], ["Mg", 0.6958, 0.7876, 0.3321], ["Mg", 0.8299, 0.1933, 0.4844], ["O", 0.5568, 0.1022, 0.5824], ["Hf", 0.8171, 0.9622, 0.5784], ["Hf", 0.5394, 0.4604, 0.8114], ["O", 0.1725, 0.5069, 0.3917], ["Mg", 0.8093, 0.5816, 0.8753], ["O", 0.6157, 0.5111, 0.8903], ["Mg", 0.0917, 0.6523, 0.3967], ["O", 0.9116, 0.187, 0.2259], ["O", 0.9565, 0.8504, 0.7338], ["O", 0.3057, 0.1809, 0.5954], ["Mg", 0.0549, 0.4031, 0.3221], ["O", 0.8398, 0.5953, 0.54], ["Hf", 0.1384, 0.3375, 0.4385], ["Hf", 0.478, 0.1768, 0.3094], ["O", 0.9361, 0.5135, 0.8884], ["O", 0.0406, 0.8108, 0.4024], ["Mg", 0.3375, 0.1907, 0.4356], ["Hf", 0.9528, 0.2545, 0.745], ["Hf", 0.2859, 0.5098, 0.6789], ["O", 0.6048, 0.3565, 0.3609], ["Mg", 0.9255, 0.7371, 0.5966], ["Mg", 0.0144, 0.9414, 0.4436], ["O", 0.8588, 0.0403, 0.7549], ["O", 0.787, 0.7862, 0.6259], ["O", 0.2028, 0.5523, 0.2777], ["Mg", 0.2163, 0.7629, 0.6141], ["O", 0.0494, 0.1245, 0.4238], ["O", 0.0057, 0.0511, 0.6235], ["Mg", 0.8648, 0.8639, 0.8048], ["O", 0.8837, 0.525, 0.4207], ["O", 0.3085, 0.0869, 0.3682], ["Hf", 0.6731, 0.0109, 0.8032], ["Mg", 0.6515, 0.5055, 0.51], ["O", 0.8548, 0.3387, 0.3185], ["Mg", 0.4162, 0.1023, 0.6343], ["Mg", 0.3259, 0.6466, 0.3403], ["Hf", 0.2222, 0.502, 0.8207], ["O", 0.1306, 0.8661, 0.5732], ["Mg", 0.5329, 0.6765, 0.7387], ["O", 0.5437, 0.4959, 0.5866], ["O", 0.3256, 0.9775, 0.2755], ["Hf", 0.8755, 0.0745, 0.381], ["O", 0.3132, 0.345, 0.4035], ["O", 0.0474, 0.2209, 0.3279], ["Mg", 0.5515, 0.1913, 0.5141], ["O", 0.0705, 0.9923, 0.2991], ["O", 0.6017, 0.1158, 0.3675], ["O", 0.2305, 0.6702, 0.8478], ["Mg", 0.74, 0.1718, 0.6183], ["Mg", 0.3643, 0.8054, 0.7918], ["O", 0.4729, 0.754, 0.4441], ["Mg", 0.2964, 0.6486, 0.4916], ["O", 0.4998, 0.9823, 0.8347], ["Hf", 0.4965, 0.9391, 0.413], ["O", 0.3221, 0.608, 0.7546], ["O", 0.9463, 0.4419, 0.5886], ["O", 0.4704, 0.3108, 0.4985], ["Hf", 0.1563, 0.8859, 0.3308], ["O", 0.2354, 0.3837, 0.6123], ["O", 0.0672, 0.6862, 0.316], ["O", 0.4632, 0.4531, 0.7224], ["O", 0.3987, 0.2995, 0.2894], ["O", 0.3192, 0.8167, 0.3729], ["O", 0.5386, 0.2524, 0.6849], ["O", 0.8436, 0.2801, 0.6815], ["O", 0.1418, 0.3126, 0.7129], ["O", 0.2313, 0.0911, 0.7], ["O", 0.7398, 0.3097, 0.4836], ["O", 0.9862, 0.472, 0.7488], ["O", 0.0395, 0.7204, 0.6606], ["O", 0.3305, 0.7755, 0.5532], ["Mg", 0.458, 0.5568, 0.4239], ["Hf", 0.1538, 0.8904, 0.7124], ["O", 0.4415, 0.249, 0.8052], ["O", 0.7747, 0.9899, 0.3082], ["Mg", 0.5151, 0.924, 0.5412], ["O", 0.0367, 0.3886, 0.4977], ["Mg", 0.59, 0.6886, 0.6005], ["Mg", 0.5385, 0.4753, 0.3237], ["Hf", 0.9354, 0.5045, 0.5033], ["Mg", 0.8636, 0.9311, 0.6877], ["H", 0.8239, 0.6391, 0.3026], ["H", 0.1577, 0.6096, 0.2742], ["H", 0.3652, 0.9503, 0.2466], ["H", 0.9828, 0.2818, 0.2178], ["H", 0.7294, 0.8948, 0.8903], ["H", 0.5568, 0.5247, 0.9152], ["H", 0.966, 0.4875, 0.9207], ["H", 0.2178, 0.9851, 0.9213]]}, "definitions": "The barrier for holes is the channel's valence edge less the insulator's, and that for electrons is the insulator's conduction edge less the channel's. By our own rule, the glass's valence edge passes over one filled level for every 20 anions, which in oxides usually puts it 0.2 to 0.7 eV under the highest, and with nitrogen can put it further. Its conduction edge passes over up to as many empty levels that are spread over fewer than ten atoms.", "run_times": ["r²SCAN and HSE06 on the channel in our DFT code, 2 runs (3 to 12 atoms): 8 to 30 s each on 16 vCPUs (AMD EPYC, Intel Xeon).", "melt, quench and vibrations of the glass with PET-MAD, 6 runs (115 atoms): 2,476 to 5,601 s each on 4 vCPUs (AMD EPYC).", "r²SCAN relaxation of the glass in our DFT code, 6 runs (115 atoms): 113 to 581 s each on 16 vCPUs (AMD EPYC, Intel Xeon).", "levels of the glass in our DFT code, once with HSE06 and twice with dielectric-dependent PBE0, 6 runs (115 atoms): 352 to 670 s each on 16 vCPUs (AMD EPYC, Intel Xeon).", "melt and quench of the film with PET-MAD, 16 runs (141 atoms): 2,370 to 2,700 s each on 4 vCPUs (AMD EPYC).", "relaxation of the sheet on the film with PET-MAD and D3, 16 runs (177 atoms): 572 to 743 s each on 4 vCPUs (AMD EPYC).", "r²SCAN+rVV10 relaxation of the stack in our DFT code, 16 runs (177 atoms): 87 to 175 s each on 16 vCPUs (AMD EPYC, Intel Xeon)."]}